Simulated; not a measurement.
{"formula": "YFeO3", "space_group": "Pnma", "property": "relaxed structure and ground state", "method": {"name": "r²SCAN0", "program": "dft", "in_general": "The crystal is relaxed with density functional theory in a plane-wave PAW code, using r²SCAN0, a hybrid of r²SCAN with a quarter of exact exchange, with spin. DFT starts from a learned potential's guess (PET-MAD or PET-OMat) where that lies near the starting structure, and from the starting structure too where the guess goes far. A few collinear magnetic orders are tried wherever a moment survives, and the relaxation keeps the starting symmetry unless such an order lowers it. All this is at 0 K, for perfectly ordered crystals, without zero-point energy, spin–orbit coupling, a Hubbard U or long-range dispersion forces. Here r²SCAN relaxes each crystal first and searches its magnetic orders. r²SCAN0 then relaxes it again on a coarser k-mesh, and its energy is corrected to the usual mesh by the change that r²SCAN shows between the two. In HSE06, where we tested it, that leaves an error of about 2 meV per atom in an insulator, and up to 20 in a metal. Where both functionals give a crystal no moments and a gap of over 0.15 eV, and r²SCAN shows that the coarser mesh displaces its structure, that is corrected in the same way."}, "structure": {"cell": {"a": 5.561, "b": 7.579, "c": 5.26}, "sites": [["Y", "4c", 0.0677, 0.25, 0.4819], ["Fe", "4a", 0, 0, 0], ["O", "4c", 0.4602, 0.25, 0.6103], ["O", "8d", 0.1962, 0.557, 0.6936]], "relaxed_in": "r²SCAN0", "starting_structure": "a measured one from the Crystallography Open Database", "before_relaxation": {"space_group": "Pnma", "cell": {"a": 5.588, "b": 7.595, "c": 5.274}, "sites": [["Y", "4c", 0.0685, 0.25, 0.4821], ["Fe", "4a", 0, 0, 0], ["O", "4c", 0.4603, 0.25, 0.6104], ["O", "8d", 0.1954, 0.5567, 0.6922]]}}, "values": {"volume_Å3_per_atom": 11.09, "density_g_per_cm3": 5.77, "formation_energy_eV_per_atom": -3.037, "band_gap_eV": 5.14, "least_direct_gap_eV": 5.14, "magnetic_order": "antiferromagnetic", "net_spin_moment_μB_per_formula_unit": 0.0, "largest_atomic_spin_moment_μB": 4.06}, "measured": ["Measured at an unlisted temperature: a = 5.588 Å, b = 7.595 Å and c = 5.274 Å (Acta Crystallographica B, 1995; COD 2101386). The relaxed volume is 1.0% smaller. In the measured cell, the relaxed fractional coordinates put every atom within 0.01 Å of its measured place."], "notes_on_the_results": {"notes": ["Relaxed YFeO₃: space group Pnma, 20 atoms in the primitive cell, 11.09 Å³ per atom, 5.77 g/cm³", "Neighbours: Y has 8 O at 2.23 to 2.68 Å [1 more O at 3.17 Å]. Fe has 6 O (4 at 1.99 and 2 at 2.02 Å) [FeO₆ octahedron]. O1 has 2 Fe at 1.99 Å (144° apart) and 2 Y at 2.23 and 2.28 Å. O2 has 2 Fe at 1.99 and 2.02 Å (145° apart) and 3 Y (1 at 2.27, 1 at 2.48 and 1 at 2.68 Å). The shortest Y–Fe distance is 3.06 Å, Y–Y 3.70 Å and Fe–Fe 3.79 Å.", "Formation energy: −3.037 eV per atom, from hcp Y (space group P6_3/mmc, antiferromagnetic in the lowest state that our search found in r²SCAN0, unlike the real metal), ferromagnetic bcc Fe (space group Im-3m) and O₂ molecules.", "Magnetism: antiferromagnetic, with no net moment. Spins are opposed in all of the Fe–Fe pairs at 3.79 Å and in all at 3.83 Å. The spins form alternating (110) layers, 2.2 Å apart. The pairs that O bridges at over 140° are Fe–O–Fe at 3.79 Å (144°) and 3.83 Å (145°), all opposed. The moments within atomic spheres, whose radii are about 0.4 of each atom's shortest bond and so grow with it, are Fe ±4.06 μB. r²SCAN searched the magnetic orders from 18 collinear starts, and its best with opposed spins was then relaxed in r²SCAN0, as were parallel spins. In r²SCAN0 it lies 159 meV per Fe below them. In r²SCAN itself, the best order with opposed spins lies 279 meV per Fe below parallel spins.", "r²SCAN had relaxed the crystal to 11.21 Å³ per atom.", "Band gap (r²SCAN0): 5.14 eV, direct, at the zone-boundary point k = (0, 0.5, 0.5). On this structure r²SCAN's gap is 1.65 eV, and direct. Here k is in the reciprocal axes of the conventional cell."]}, "run_times": {"this_calculation": ["r²SCAN single point, 7 runs (20 atoms): from 6 s (72 k-points, light settings) to 44 s (64 k-points, spin-polarised, light settings) on 4 vCPUs, summing to 2.4 min.", "r²SCAN single point, 22 runs (spin-polarised): from 9 s (20 atoms, 72 k-points, light settings) to 48 s (40 atoms, 36 k-points, light settings) on 16 vCPUs, summing to 8.2 min.", "r²SCAN relaxation, 2 runs (20 atoms, spin-polarised): 42 s (36 k-points, 8 steps) and 63 s (90 k-points, 7 steps) on 16 vCPUs (AMD EPYC).", "r²SCAN0 single point, 4 runs (20 atoms, 24 k-points, spin-polarised): 88 s to 2.5 min each on 16 vCPUs, summing to 7.7 min.", "PBEsol+U single point, 2 runs (20 atoms, 18 k-points, spin-polarised): 7 s each on 4 vCPUs (AMD EPYC).", "r²SCAN0 relaxation, 2 runs (20 atoms, 24 k-points, spin-polarised): 4.7 min (6 steps) and 5.0 min (5 steps) on 16 vCPUs (AMD EPYC).", "r²SCAN single point with band energies, 2 runs (20 atoms, 200 k-points, spin-polarised): 25 s (bands at 20 k-points) and 29 s (bands at 101 k-points) on 16 vCPUs (AMD EPYC).", "r²SCAN0 single point with band energies (20 atoms, 32 k-points, bands at 1 k-point, spin-polarised): 2.6 min on 16 vCPUs (AMD EPYC).", "Together these used 8.4 vCPU-hours."]}}